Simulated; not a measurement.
{"formula": "LiMg2Ga", "space_group": "Fm-3m", "property": "Seebeck coefficient against doping and temperature", "of": {"carriers": "electrons"}, "method": {"name": "Boltzmann equation at a constant relaxation time, on r²SCAN's bands with spin–orbit coupling", "program": "The DFT code and BoltzTraP2 26.3.1", "known_error": "In our tests on six undoped semimetals at 300 K, it had the wrong sign in four, and missed the measured coefficients by 9 to 177 μV/K. In later tests with the DFT code on ScAs and WSi₂, whose bands overlap by over 1 eV, it had the right signs, and missed their small coefficients by up to 7 μV/K. Our only test on a doped crystal whose bands overlap by over 0.1 eV in r²SCAN was Cu₃SbSe₄, which is really a semiconductor, and there it missed measured coefficients by up to 340 μV/K."}, "notes": ["Each mass is that of one parabolic band with as many electrons and the same conductivity or Seebeck coefficient. Those are of the electrons alone, and count the undoped crystal's own among them.", "While one sign of carrier conducts, the coefficient depends on how the relaxation time changes with energy, and not on its length. The second set of values has scattering in proportion to the density of states, which in doped crystals missed measurements by more, nearly always falling short, and sometimes had the wrong sign. Among undoped semimetals it had the measured sign in CoSi, NbP, NbAs, TaAs and ScAs, but on r²SCAN's bands not in Fe₂VAl.", "Doping only moves the Fermi level in the static crystal's bands, which is crude at 10²¹ per cm³. Phonon drag and polarons are left out, and whether the crystal can be so doped or so heated isn't calculated."], "caution": "Some of these results are doubtful; see the notes after them.", "structure": {"cell": {"a": 6.616}, "sites": [["Li", "4a", 0, 0, 0], ["Mg", "8c", 0.25, 0.25, 0.25], ["Ga", "4b", 0.5, 0.5, 0.5]], "relaxed_in": "r²SCAN", "starting_structure": "a measured one from the Crystallography Open Database"}, "values": {"net_doping_per_cm3": [1e+18, 1e+19, 1e+20, 1e+21], "seebeck_coefficient_microvolt_per_K": {"300 K": [-1, -1, -2, -5], "600 K": [-2, -2, -3, -9], "900 K": [-3, -3, -4, -13]}, "seebeck_coefficient_with_scattering_by_density_of_states_microvolt_per_K": {"300 K": [6, 6, 6, 1], "600 K": [11, 11, 11, 3], "900 K": [15, 15, 14, 2]}, "conductivity_over_relaxation_time_1e18_per_ohm_m_s": {"300 K": [290, 290, 290, 300], "600 K": [290, 290, 300, 300], "900 K": [300, 300, 300, 310]}, "undoped_seebeck_coefficient_microvolt_per_K": {"300 K": -1, "600 K": -2, "900 K": -3}, "undoped_seebeck_coefficient_with_scattering_by_density_of_states_microvolt_per_K": {"300 K": 6, "600 K": 11, "900 K": 15}, "undoped_conductivity_over_relaxation_time_1e18_per_ohm_m_s": {"300 K": 290, "600 K": 290, "900 K": 300}, "undoped_carriers_of_each_sign_per_cm3": {"300 K": 1.4e+21, "600 K": 1.4e+21, "900 K": 1.5e+21}, "fermi_level_above_the_conduction_band_bottom_eV": {"300 K": [0.4, 0.41, 0.41, 0.48], "600 K": [0.4, 0.4, 0.41, 0.48], "900 K": [0.4, 0.4, 0.41, 0.48]}, "conductivity_mass_in_electron_masses": {"300 K": [0.35, 0.35, 0.35, 0.34], "600 K": [0.34, 0.34, 0.34, 0.34], "900 K": [0.34, 0.34, 0.34, 0.34]}, "seebeck_mass_in_electron_masses": {"300 K": [1.6, 1.6, 1.6, 1.7], "600 K": [1.6, 1.6, 1.6, 1.7], "900 K": [1.6, 1.6, 1.6, 1.7]}, "highest_power_factor_over_relaxation_time_1e10_W_per_m_K2_s": {"300 K": 0.69, "600 K": 2.3, "900 K": 5.1}, "doping_at_that_power_factor_per_cm3": {"300 K": 1e+21, "600 K": 1e+21, "900 K": 1e+21}, "seebeck_coefficient_at_that_power_factor_microvolt_per_K": {"300 K": -5, "600 K": -9, "900 K": -13}, "overlap_of_these_bands_eV": 0.76}, "ground_state": {"method": "r²SCAN", "program": "dft", "energy_above_hull_meV_per_atom": 3, "magnetic_order": "none"}, "notes_on_the_results": {"notes": ["The undoped crystal's own electrons and holes change the coefficient by 10 μV/K or more up to 10²¹ per cm³ at 300 K, up to 10²¹ at 600 K and up to 10²¹ at 900 K, and the second set's often at heavier doping and lower temperature too. Those values hang on the overlap, and on giving electrons and holes the same relaxation time. r²SCAN can close a real gap. HSE06 gives these bands no gap.", "The bands have an overlap of 0.76 eV, against an overlap of 0.71 eV without spin–orbit coupling. A narrow gap or an overlap can change much with the method, and these results with it.", "Within 0.3 eV of their bottom, the conduction bands have minima at X (3 valleys). Valleys with a barrier of under 15 meV between them count as one.", "BoltzTraP2 interpolated the bands from 630 k-points that symmetry leaves distinct, and misses further points in and around the overlap by about 3 meV.", "If the real crystal has a gap, even HSE06 may leave it too narrow or closed, since the structure was relaxed without one, which can move the bonds that set it.", "The undoped values hang on the overlap, and the coefficient above all on the assumption that electrons and holes have the same relaxation time. At 300, 600 and 900 K the two sets disagree even in its sign, so the bands alone don't settle it.", "The highest power factor is sought among the dopings of 10¹⁷ to 10²¹ per cm³ that give the coefficient the carriers' own sign, and leave the Fermi level within 0.5 eV of the overlap. At 300, 600 and 900 K it is still rising at one of those limits. At 300, 600 and 900 K its coefficient is under 100 μV/K in size, so the carriers' own conduction of heat would leave a poor thermoelectric."]}, "run_times": {"this_property": ["r²SCAN+SOC single point with band energies (4 atoms, 9×9×9 k-mesh, bands at 29 k-points): 10 s on 4 vCPUs (AMD EPYC).", "r²SCAN+SOC single point with band energies, 3 runs (4 atoms, 9×9×9 k-mesh): from 6 s (bands at 145 k-points) to 7 s (bands at 246 k-points) on 16 vCPUs (AMD EPYC), summing to 19 s.", "BoltzTraP2, band interpolation and Boltzmann transport (4 atoms, 6 bands, 630 irreducible k-points): 35 s on 4 vCPUs (Intel Xeon).", "BoltzTraP2, band interpolation and search for valleys (4 atoms, 6 bands, 630 irreducible k-points): 40 s on 4 vCPUs (Intel Xeon).", "Together these used 11 vCPU-minutes."]}}